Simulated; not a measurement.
{"formula": "SbSe2", "space_group": "C2/m", "property": "infrared spectrum", "method": {"name": "r²SCAN+rVV10, from the harmonic vibrations at Γ and the Born charges, with the response to a field in r²SCAN", "program": "dft", "known_error": "In our tests of r²SCAN on 200 measured infrared and Raman lines of 41 crystals, half of the frequencies were within 1.6% and nine in ten within 7%, soft ones worst, but no intensity was compared with a measurement."}, "notes": ["By symmetry, the optical modes are 12Ag + 6Bg, seen in Raman spectra alone; and 5Au + 10Bu, seen in infrared spectra alone.", "Only a few kinds of bond are examined in naming a mode's motion, so it may also stretch others.", "The lines are at their harmonic, transverse frequencies. Stability away from Γ wasn't calculated. Intensities are areas, averaged over directions and for a mole of the formula as it's written. A relative one has the largest as 100, and is null where symmetry forbids the line. Brackets give the direction of the field that is absorbed. Only the main shares of the kinetic energy are given.", "The values leave out spin–orbit coupling.", "The remaining notes are on the crystal's structure and ground state.", "Without spin–orbit coupling, a narrow gap in r²SCAN+rVV10 of a compound of Sb, Te, Hg or Tl can be too wide as well as too narrow."], "caution": "The crystal's structure or ground state is in some doubt; see the notes after the results.", "values": {"infrared_active_lines": 15, "strongest_line_cm-1": 37, "its_intensity_km_per_mol": 572, "total_intensity_km_per_mol": 1152, "highest_polar_longitudinal_frequency_cm-1": 230, "lines": [{"frequency_cm-1": 22, "symmetry": "Au (∥ b)", "relative_intensity": 4, "raman_active": false, "kinetic_energy": "Sb 62%, Se 38%"}, {"frequency_cm-1": 28, "symmetry": "Bu (⊥ b)", "relative_intensity": 0, "raman_active": false, "kinetic_energy": "Se 59%, Sb 41%"}, {"frequency_cm-1": 37, "symmetry": "Au (∥ b)", "relative_intensity": 100, "raman_active": false, "kinetic_energy": "Sb 60%, Se 40%"}, {"frequency_cm-1": 44, "symmetry": "Bg", "relative_intensity": null, "raman_active": true, "kinetic_energy": "Sb 79%, Se 21%"}, {"frequency_cm-1": 48, "symmetry": "Bg", "relative_intensity": null, "raman_active": true, "kinetic_energy": "Sb 78%, Se 22%"}, {"frequency_cm-1": 52, "symmetry": "Bu (⊥ b)", "relative_intensity": 0, "raman_active": false, "kinetic_energy": "Se 56%, Sb 44%"}, {"frequency_cm-1": 54, "symmetry": "Ag", "relative_intensity": null, "raman_active": true, "kinetic_energy": "Sb 55%, Se 45%"}, {"frequency_cm-1": 62, "symmetry": "Au (∥ b)", "relative_intensity": 25, "raman_active": false, "kinetic_energy": "Se 66%, Sb 34%"}, {"frequency_cm-1": 62, "symmetry": "Ag", "relative_intensity": null, "raman_active": true, "kinetic_energy": "Sb 61%, Se 39%"}, {"frequency_cm-1": 67, "symmetry": "Bg", "relative_intensity": null, "raman_active": true, "kinetic_energy": "Se 78%, Sb 22%"}, {"frequency_cm-1": 85, "symmetry": "Bu (⊥ b)", "relative_intensity": 0, "raman_active": false, "kinetic_energy": "Se 81%, Sb 19%"}, {"frequency_cm-1": 88, "symmetry": "Bg", "relative_intensity": null, "raman_active": true, "kinetic_energy": "Se 80%, Sb 20%"}, {"frequency_cm-1": 92, "symmetry": "Bu (⊥ b)", "relative_intensity": 0, "raman_active": false, "kinetic_energy": "Se 75%, Sb 25%"}, {"frequency_cm-1": 109, "symmetry": "Ag", "relative_intensity": null, "raman_active": true, "kinetic_energy": "Sb 56%, Se 44%"}, {"frequency_cm-1": 115, "symmetry": "Au (∥ b)", "relative_intensity": 0, "raman_active": false, "kinetic_energy": "Se 99%"}, {"frequency_cm-1": 120, "symmetry": "Au (∥ b)", "relative_intensity": 0, "raman_active": false, "kinetic_energy": "Se 100%"}, {"frequency_cm-1": 121, "symmetry": "Ag", "relative_intensity": null, "raman_active": true, "kinetic_energy": "Se 50%, Sb 50%"}, {"frequency_cm-1": 129, "symmetry": "Bu (⊥ b)", "relative_intensity": 13, "raman_active": false, "kinetic_energy": "Se 86%"}, {"frequency_cm-1": 137, "symmetry": "Bg", "relative_intensity": null, "raman_active": true, "kinetic_energy": "Se 100%"}, {"frequency_cm-1": 139, "symmetry": "Bu (⊥ b)", "relative_intensity": 0, "raman_active": false, "kinetic_energy": "Se 95%"}, {"frequency_cm-1": 141, "symmetry": "Bg", "relative_intensity": null, "raman_active": true, "kinetic_energy": "Se 99%"}, {"frequency_cm-1": 154, "symmetry": "Ag", "relative_intensity": null, "raman_active": true, "kinetic_energy": "Se 58%, Sb 42%"}, {"frequency_cm-1": 154, "symmetry": "Bu (⊥ b)", "relative_intensity": 35, "raman_active": false, "kinetic_energy": "Se 62%, Sb 38%"}, {"frequency_cm-1": 155, "symmetry": "Bu (⊥ b)", "relative_intensity": 14, "raman_active": false, "kinetic_energy": "Se 57%, Sb 43%"}, {"frequency_cm-1": 162, "symmetry": "Ag", "relative_intensity": null, "raman_active": true, "kinetic_energy": "Se 70%, Sb 30%"}, {"frequency_cm-1": 164, "symmetry": "Ag", "relative_intensity": null, "raman_active": true, "kinetic_energy": "Se 83%, Sb 17%"}, {"frequency_cm-1": 168, "symmetry": "Ag", "relative_intensity": null, "raman_active": true, "kinetic_energy": "Se 73%, Sb 27%"}, {"frequency_cm-1": 211, "symmetry": "Ag", "relative_intensity": null, "raman_active": true, "kinetic_energy": "Se 69%, Sb 31%"}, {"frequency_cm-1": 216, "symmetry": "Ag", "relative_intensity": null, "raman_active": true, "kinetic_energy": "Se 69%, Sb 31%"}, {"frequency_cm-1": 219, "symmetry": "Bu (⊥ b)", "relative_intensity": 7, "raman_active": false, "kinetic_energy": "Se 57%, Sb 43%"}, {"frequency_cm-1": 229, "symmetry": "Bu (⊥ b)", "relative_intensity": 1, "raman_active": false, "kinetic_energy": "Se 58%, Sb 42%"}, {"frequency_cm-1": 257, "symmetry": "Ag", "relative_intensity": null, "raman_active": true, "kinetic_energy": "Se 100%", "motion": "stretches Se–Se"}, {"frequency_cm-1": 261, "symmetry": "Ag", "relative_intensity": null, "raman_active": true, "kinetic_energy": "Se 100%", "motion": "stretches Se–Se"}]}, "structure": {"cell": {"a": 16.319, "b": 4.06, "c": 12.188, "beta": 125.35}, "sites": [["Sb", "4i", 0.1191, 0, 0.4163], ["Sb", "4i", 0.1879, 0, 0.076], ["Se", "4i", 0.1635, 0, 0.8455], ["Se", "4i", 0.2913, 0, 0.6509], ["Se", "4i", 0.4119, 0, 0.4441], ["Se", "4i", 0.4672, 0, 0.0652]], "relaxed_in": "r²SCAN+rVV10", "starting_structure": "a calculated one from the Alexandria database"}, "ground_state": {"method": "r²SCAN+rVV10", "program": "dft", "energy_above_hull_meV_per_atom": 0, "magnetic_order": "none"}, "notes_on_the_results": {"notes": ["The Born charges, as means over directions and each element's atoms, are 4.60 for Sb and −2.30 for Se. A line's dipole needn't follow from the mean Born charges, since their principal values run from 1.89 to 7.30 for Sb and from −4.24 to 0.02 for Se.", "The remaining notes are on the crystal's structure and ground state.", "Learned potentials relaxed some other structures of this formula and put them higher, and DFT didn't calculate them, so one may still be lower."]}, "run_times": {"this_property": ["r²SCAN+rVV10 finite-difference Γ-point phonons with their ground state, 2 runs (12 atoms): 2.9 min (81 k-points) and 8.0 min (300 k-points) on 16 vCPUs (AMD EPYC).", "r²SCAN DFPT permittivity and Born charges with their ground state (12 atoms, 81 k-points, 375-point k-mesh for the density and further k-points of its own for the field's response): 11 s on one H100 GPU.", "Together these used 2.9 vCPU-hours and 11 s of an H100."]}}